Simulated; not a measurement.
{"formula": "Ca4Ta6O19", "space_group": "I23", "property": "elastic stiffness", "method": {"name": "r²SCAN, from the stresses under strains of about 1% with the atoms relaxed, at 0 K", "program": "dft", "known_error": "In our tests of r²SCAN on semiconductors and insulators without moments, the bulk modulus was typically 6% from the measured one (167 crystals), and the shear modulus 4%, mostly too high (57)."}, "notes": ["The constants are the independent ones, in Voigt's notation.", "The first three moduli are a polycrystal's, as Hill's means of Reuss's and Voigt's bounds, and they give the sound speeds and the Debye temperature. The hydrostatic bulk modulus is a single crystal's, in the limit of zero pressure. The minimum conductivity is Cahill's estimate of what vibrations alone would carry in the same solid fully disordered, at high temperature, and isn't the crystal's.", "An elastically stable crystal can still have unstable vibrations.", "The values leave out spin–orbit coupling.", "The remaining notes are on the crystal's structure and ground state.", "In a wide-gap oxide of Ti, V, Nb, Ta, Mo or W, the gap in r²SCAN is typically 0 to 15% below the measured edge of absorption, by our tests."], "caution": "Some of these results are doubtful; see the notes after them.", "values": {"bulk_modulus_GPa": 103, "shear_modulus_GPa": 33.1, "young_modulus_GPa": 89.7, "poisson_ratio": 0.35, "elastically_stable": true, "elastic_constants_GPa": {"C11": 207, "C12": 50.4, "C44": 17.0}, "density_g_per_cm3": 6.49, "hydrostatic_bulk_modulus_GPa": 103, "bulk_modulus_bounds_GPa": [103, 103], "shear_modulus_bounds_GPa": [24.7, 41.5], "universal_anisotropy_index": 3.4, "bulk_over_shear_modulus": 3.1, "young_moduli_along_x_y_z_GPa": [187, 187, 187], "linear_compressibilities_along_x_y_z_per_TPa": [3.25, 3.25, 3.25], "longitudinal_sound_speed_km_per_s": 4.76, "transverse_sound_speed_km_per_s": 2.26, "mean_sound_speed_km_per_s": 2.54, "debye_temperature_K": 316, "minimum_lattice_thermal_conductivity_W_per_m_K": 0.9}, "structure": {"cell": {"a": 9.258}, "sites": [["Ca", "8c", 0.1408, 0.1408, 0.1408], ["Ta", "12e", 0.167, 0.5, 0], ["O", "2a", 0, 0, 0], ["O", "12d", 0.3621, 0, 0], ["O", "24f", 0.0239, 0.2866, 0.3278]], "relaxed_in": "r²SCAN", "starting_structure": "a calculated one from the Alexandria database"}, "ground_state": {"method": "r²SCAN", "program": "dft", "energy_above_hull_meV_per_atom": 117, "magnetic_order": "none"}, "notes_on_the_results": {"notes": ["The crystal is so anisotropic that its polycrystal's shear modulus, and what follows from that, is only a rough guide."]}, "run_times": {"this_property": ["r²SCAN relaxation in a fixed cell for the elastic constants, 3 runs (29 atoms, 4×4×4 k-mesh): from 29 s (2 steps) to 8.1 min (7 steps) on 4 vCPUs, summing to 11 min."]}}